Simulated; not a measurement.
{"formula": "SmNiSi2", "space_group": "Cmcm", "property": "plasma frequency and Fermi velocity", "method": {"name": "r²SCAN", "program": "Our DFT code and BoltzTraP2 26.3.1", "known_error": "In our tests on 28 metals, its plasma frequencies missed the measured ones by 13% in the median and were mostly too high, most of all in the magnets Fe and FeSn, at 1.7 and 2.6 times the measured."}, "notes": ["BoltzTraP2 interpolated the bands from 643 irreducible k-points. The sums over the Fermi surface are at 300 K, without spin–orbit coupling. The plasma frequency is Drude's, unscreened. All electrons are taken to have one mean free path λ, which isn't calculated. Correlations that make electrons heavier are left out.", "The remaining notes are on the crystal's structure and ground state.", "Sm is calculated as trivalent, with its 4f electrons held in the core, so their moment and levels are left out. Its PAW file is pslibrary's, regenerated with an added f projector that was set by agreement with VASP."], "structure": {"cell": {"a": 4.077, "b": 16.348, "c": 4.01}, "sites": [["Sm", "4c", 0, 0.1068, 0.25], ["Ni", "4c", 0, 0.3197, 0.25], ["Si", "4c", 0, 0.4592, 0.25], ["Si", "4c", 0, 0.7501, 0.25]], "relaxed_in": "r²SCAN", "starting_structure": "a calculated one from the Materials Project"}, "values": {"plasma_frequency_eV": 4.67, "rms_fermi_velocity_1e5_m_per_s": 6.03, "resistivity_times_mean_free_path_1e-16_ohm_m2": 14.6, "lowest_plasma_frequency_eV": 3.71, "highest_plasma_frequency_eV": 5.19, "resistivity_times_mean_free_path_along_best_axis_1e-16_ohm_m2": 12.3, "resistivity_times_mean_free_path_along_worst_axis_1e-16_ohm_m2": 21.3}, "ground_state": {"method": "r²SCAN", "program": "our DFT code", "energy_above_hull_meV_per_atom": 0, "magnetic_order_without_4f_moments": "none"}, "notes_on_the_results": {"notes": ["The plasma frequency is 5.19 eV along c, 4.98 along a and 3.71 along b, with a root mean square of 4.67.", "The resistivity times λ is 12.3 × 10⁻¹⁶ Ω m² along c, 13.0 along a and 21.3 along b, with a harmonic mean of 14.6."]}, "run_times": {"this_property": ["Our DFT code, r²SCAN single point with band energies (8 atoms, 320 k-points, bands at 102 k-points): 16 s on 4 vCPUs (AMD EPYC).", "Our DFT code, r²SCAN single point with band energies, 4 runs (8 atoms, 320 k-points): from 8 s (bands at 264 k-points) to 11 s (bands at 643 k-points) on 16 vCPUs (AMD EPYC), summing to 40 s.", "BoltzTraP2, band interpolation and Boltzmann transport, 3 runs (8 atoms, 5 bands): from 6 s (102 irreducible k-points) to 7 s (643 irreducible k-points) on 4 vCPUs (Intel Xeon), summing to 19 s.", "Together these used 13 vCPU-minutes."]}}